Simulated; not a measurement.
{"formula": "Zr4Ru5Al", "space_group": "P4/mmm", "property": "optical response and colour of a metal", "method": {"name": "r²SCAN", "program": "dft", "known_error": "In our tests on 21 metals, its reflectance near 633 nm missed the measured one by 4 percentage points in the median, but by 19 to 28 in copper, TiN and AuAl₂, and in an earlier test by 38 in VN."}, "notes": ["The spectrum is that of independent particles, without local fields or spin–orbit coupling. The free electrons' damping isn't calculated, but taken as 0.1 eV. The transitions between bands are smeared by 0.1 eV, and their lifetimes, which would smooth peaks and dips, are left out.", "A reflectance is a flat surface's at normal incidence, and the colour is that of its mirror reflection in daylight. They and ε are means over polarisations. The film is free-standing and has that mean ε, and the sunlight is AM1.5G. The sphere is far smaller than the wavelength, and a value for a range is a mean over photon energy. The dip is the lowest clear local minimum from 390 to 750 nm, and its place is only rough.", "The lowest plasmon is taken as the first energy at which ε₁ rises through zero with an ε₂ under 2, or under 5 if that zero is sharp. The strongest peak of energy loss can lie far higher. Over 8 eV ε₁ often grazes zero, so the plasmon can be many eV wide, and another zero could have counted. Its energy hasn't been tested against measurement."], "values": {"unscreened_plasma_energy_of_free_electrons_eV": 4.37, "least_unscreened_plasma_energy_over_polarisations_eV": 3.28, "polarisation_of_plasmon_and_onset": "across c", "lowest_plasmon_eV": 13.59, "interband_onset_eV": null, "reflectance_percent": {"450 nm": 51, "550 nm": 49, "633 nm": 49, "650 nm": 50}, "permittivity_at_633_nm": {"ε1": 9.3, "ε2": 20}, "dip_in_reflectance": {"wavelength_nm": 620, "reflectance_percent": 49}, "interband_ε2": {"0.5 eV": 23, "0.75 eV": 20, "1 eV": 21, "1.25 eV": 25, "1.5 eV": 24, "2 eV": 20, "3 eV": 22, "5 eV": 14}, "colour_CIELAB": {"L*": 76, "a*": 0, "b*": -1, "C*": 1}, "sunlight_absorbed_by_an_opaque_piece_percent": 46, "daylight_through_a_10_nm_film_percent": 21, "width_of_hyperbolic_range_eV": 0.0, "absorption_of_a_small_sphere_in_water_um2_per_um3": {"400 to 700 nm": 9.4, "700 to 1350 nm": 4.6}, "mean_interband_ε2_from_800_to_2500_nm": 22}, "structure": {"cell": {"a": 3.225, "c": 15.915}, "sites": [["Zr", "2g", 0, 0, 0.1038], ["Zr", "2g", 0, 0, 0.3115], ["Ru", "1c", 0.5, 0.5, 0], ["Ru", "2h", 0.5, 0.5, 0.2049], ["Ru", "2h", 0.5, 0.5, 0.4094], ["Al", "1b", 0, 0, 0.5]], "relaxed_in": "r²SCAN", "starting_structure": "a calculated one from the Open Quantum Materials Database"}, "ground_state": {"method": "r²SCAN", "program": "dft", "energy_above_hull_meV_per_atom": 21, "magnetic_order": "none"}, "notes_on_the_results": {"notes": ["The free electrons' plasma energy is 4.37 eV (4.8 across c and 3.3 along c). The plasmon is given for light polarised across c, where the crystal conducts best. That polarisation's ε₁ first rises through zero at 0.90 eV, but with an ε₂ of 17 that is too damped to count as a plasmon. The lowest zero that is sharp, or has little loss, is the plasmon at 13.59 eV.", "Up to 8 eV, the mean ε₂ of the transitions between bands has a local peak of 26 at 1.4 eV. For light polarised across c, the ε₂ of the transitions between bands is already over 1 at 0.3 eV, the lowest energy that is looked at, so no onset is given. A clear window, in which it stays under 1 just above the plasmon, is looked for only where the plasmon lies under 5 eV.", "The absorption of a small sphere of it in water has no strong, clear peak between 0.5 and 5 eV, but rises to 38 μm² per μm³ by 5 eV. The sphere's plasmon needs ε₁ near −3.5 and a small ε₂.", "From 3.69 eV to 3.99 eV, ε₁ is negative for one polarisation and positive for another, and that is the widest of several such stretches. But to count as hyperbolic it has to be larger in size than ε₂ in both, and no such range is 0.05 eV wide. Within that stretch it comes nearest at 3.96 eV, where ε is −0.57 + 20i across c and 0.68 + 23i along c."]}, "run_times": {"this_property": ["r²SCAN single point with independent-particle optics (10 atoms, 392 k-points, 162 bands, k·p interpolation between the k-points): 1.8 min on 4 vCPUs (AMD EPYC)."]}}